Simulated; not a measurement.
{"formula": "Li2PbUCl8", "space_group": "P-1", "property": "refractive index and optical absorption", "method": {"name": "r²SCAN+U by independent particles, moved to HSE06's gap, without excitons, local fields, phonons or spin–orbit coupling", "program": "dft", "known_error": "We have no test on magnets, and in our tests on 54 other crystals with direct gaps over 1.2 eV, it missed the refractive index measured below the gap by 3% on average."}, "notes": ["In a magnet one shift for all transitions is crude, and those within an ion's own shell, which colour many such crystals, are missing. With Pb and uranium, spin–orbit coupling could lower the edge by anything from almost nothing to about 1.2 eV, and no value from this spectrum is corrected for that. If p, d or f levels of Pb and uranium form a band edge, spin–orbit coupling mixes them, which can brighten a weak or forbidden transition, though not one that parity forbids, and can shrink the spread between polarisations. r²SCAN+U misplaces the f levels of uranium, so the transitions from or to them are unreliable.", "Spin–orbit coupling, which is left out, splits a partly filled f shell, and may change the gap and this spectrum markedly.", "The onsets share the error of HSE06's gap. We have no test on such magnets, and in our tests on four magnetic dioxides of actinides HSE06 missed the measured gap by 0.3 eV on average.", "Coordinates of k are in the reciprocal axes of the conventional cell.", "The remaining notes are on the crystal's structure and ground state.", "The ground state's moments on uranium are the spins alone, without the orbital moments that spin–orbit coupling brings. The real moments on uranium, and their order, may be quite different, or they may vanish.", "In our tests on UO₂, CeO₂ and CeF₃, the gap in r²SCAN+U was about 1 to 3 eV too narrow (against the measured gaps in Chen and Kaltsoyannis, J. Phys. Chem. C 126, 11426, 2022; Lukens et al., Chemical Science, 2023; and Itoh et al., Journal of Luminescence, 2009).", "r²SCAN+U can choose the wrong magnetic order, or give one to a crystal that really has none."], "caution": "Some of these results are doubtful; see the notes after them.", "values": {"refractive_index_at_long_wavelengths": 1.75, "electronic_permittivity": 3.06, "refractive_index_at_589_nm": 1.78, "refractive_index_at_589_nm_by_polarisation": {"at 35° from b": 1.73, "at 42° from a": 1.81, "at 28° from c": 1.81}, "birefringence_at_long_wavelengths": 0.078, "birefringence_at_589_nm": 0.087, "abbe_number": 31, "onset_of_direct_absorption_at_1_per_μm_eV": 3.85, "onset_above_band_gap_eV": 0.72, "onset_of_direct_absorption_at_10_per_μm_eV": 5.5, "direct_absorption_at_589_nm_per_μm": 0, "efficiency_of_an_ideal_solar_cell_0.5_μm_thick_by_direct_absorption_percent": 0.3}, "structure": {"cell": {"a": 6.455, "b": 6.683, "c": 8.591, "alpha": 107.83, "beta": 90.32, "gamma": 100.57}, "sites": [["Li", "2i", 0.4556, 0.6387, 0.1717], ["Pb", "1a", 0, 0, 0], ["U", "1b", 0, 0, 0.5], ["Cl", "2i", 0.115, 0.7714, 0.6727], ["Cl", "2i", 0.1144, 0.753, 0.2106], ["Cl", "2i", 0.3712, 0.2475, 0.5605], ["Cl", "2i", 0.4063, 0.2667, 0.0528]], "relaxed_in": "r²SCAN+U (U = 1 eV on uranium)", "starting_structure": "a calculated one from the Alexandria database"}, "ground_state": {"method": "r²SCAN+U", "program": "dft", "energy_above_hull_meV_per_atom": 34, "magnetic_order": "ferromagnetic", "kind_of_order_is_decided_in_this_method": false}, "notes_on_the_results": {"notes": ["Every transition is moved up by 1.37 eV, which makes the least direct gap 3.17 eV, as in HSE06. The band gap in HSE06 is 3.13 eV, and without phonons nothing is absorbed between the two.", "The transition across r²SCAN+U's least direct gap, at the zone-boundary point k = (0, 0, 0.5), is forbidden or nearly so: its Kane energy 2|p|²/m is under 0.01 eV. The first transition at that point whose mean Kane energy is 1 eV or more lies 2.97 eV higher.", "Direct absorption that is under 1 per μm, but can still matter in a thick piece, begins at the least direct gap of 3.17 eV.", "Some polarisation reaches 1 per μm at 3.82 eV, but from 3.95 to 4.22 eV none does, and only at 4.89 eV do they all. The first polarisation lies at 8° from c and the last at 46° from c, 40° apart. In between, the strongest absorption falls back to 0.00 per μm, at 4.02 eV.", "Up to 10 eV, the mean ε₂, smoothed by 0.1 eV, has peaks of 0.57 at 5.0 eV, 2.0 at 6.2 eV, 5.4 at 7.3 eV and 4.2 at 7.9 eV.", "Sunlight (AM1.5G) offers 1.2 mA/cm² above the band gap of 3.13 eV, of which a film 500 nm thick on a mirror, with no reflection at its front, absorbs 0.1. With only the radiative loss of a perfect absorber with that gap, a film's efficiency would be 0.3%.", "A weaker band lies below the main absorption, and the onset at 1 per μm may be either's.", "The remaining notes are on the crystal's structure and ground state.", "The magnetic order is undecided, since the lowest states are too close to rank with confidence."]}, "run_times": {"this_property": ["HSE06 single point with band energies, 2 runs (12 atoms, 24 k-points, bands at 4 k-points, spin-polarised): 7.4 to 7.8 min each on 16 vCPUs.", "PBEsol+U single point, 2 runs (12 atoms, 12 k-points, spin-polarised): 13 to 59 s each on 4 vCPUs (Intel Xeon).", "PBEsol+U search for the lowest filling of the orbitals (12 atoms, 12 k-points, spin-polarised, light settings): 59 s on 4 vCPUs (Intel Xeon).", "r²SCAN+U single point with independent-particle optics, 2 runs (12 atoms, 120 k-points, spin-polarised): 2.6 min (1 k-point for the optics, 35 empty bands) and 17 min (74 empty bands, k·p interpolation between the k-points) on 16 vCPUs (Intel Xeon).", "Together these used 9.3 vCPU-hours."]}}